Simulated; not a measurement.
{"formula": "Ba2IrZn3Sn4", "space_group": "P-4m2", "property": "Mössbauer parameters", "of": {"nucleus": "193Ir"}, "method": {"name": "r²SCAN", "program": "dft", "known_error": "These runs use's own PAW data, which differ from the ground state's."}, "notes": ["Spin–orbit coupling is left out, which can move the gradients at and beside Ir and Sn. In our tests it moved some heavy elements' by next to nothing, and Bi's in Bi₂Se₃ by over half."], "caution": "Some of these results are doubtful; see the notes after them.", "structure": {"cell": {"a": 4.75, "c": 11.1}, "sites": [["Ba", "2g", 0, 0.5, 0.2408], ["Ir", "1a", 0, 0, 0], ["Zn", "1b", 0.5, 0.5, 0], ["Zn", "2g", 0, 0.5, 0.6361], ["Sn", "1c", 0.5, 0.5, 0.5], ["Sn", "1d", 0, 0, 0.5], ["Sn", "2g", 0, 0.5, 0.8838]], "relaxed_in": "r²SCAN", "starting_structure": "a calculated one from the Alexandria database"}, "values": {"sites": {"Ir": {"isomer_shift_mm_per_s": -0.58, "quadrupole_splitting_mm_per_s": 0.03}}}, "ground_state": {"method": "r²SCAN", "program": "dft", "energy_above_hull_meV_per_atom": 121, "magnetic_order": "none"}, "notes_on_the_results": {"notes": ["The parameters are for atoms at rest. Velocities are for the γ ray of 73 keV. The splitting has the sign of eQVzz, for the ground level's tabulated quadrupole moment Q of +751 mb (Stone, IAEA, INDC(NDS)-0833, 2021).", "At Ir, a coarser mesh of k-points changes the quadrupole splitting by 0.01 mm/s.", "So its gradient, in 10²¹ V/m², isn't given as a value: Vzz = +0.22 along c and η = 0.", "By Löwdin's projections in the DFT code, Ir's d orbitals hold 8.29 electrons, and dxy + dx²−y² − (dxz + dyz)/2 − dz² is −0.03, with z along the axis of Vzz. These counts move charge from anions to cations, so they compare only between sites with like neighbours, and to about 0.03 electron. A positive imbalance makes Vzz more positive, but uneven p orbitals, which aren't counted, often outweigh it.", "The isomer shift is against Ir metal, from the density at the nucleus by a straight line that is fitted to the measured shifts of 7 sites. So few sites make the known error itself unsure, and five of them are complex ions, which we calculated in salts of our own choice."]}, "run_times": {"this_property": ["r²SCAN single point with electric field gradients (10 atoms, 1,620 k-points): 42 s on 4 vCPUs (AMD EPYC).", "r²SCAN single point with electric field gradients on a coarser k-mesh as a check (10 atoms, 768 k-points): 83 s on 4 vCPUs (Intel Xeon).", "r²SCAN single point (10 atoms, 384 k-points): 35 s on 4 vCPUs (AMD EPYC).", "Together these used 11 vCPU-minutes."]}}